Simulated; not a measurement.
{"formula": "Tl(HF)2(AsF6)", "space_group": "C2/m", "property": "electric field gradients and quadrupole couplings", "method": {"name": "r²SCAN", "program": "dft", "known_error": "In our tests on 74 crystals, 83 quadrupole couplings of various elements lay typically 10% from the measured ones, and within 25% four times in five, though small ones can be far off."}, "notes": ["The gradients are for atoms at rest. Vzz is the tensor's principal value of largest size. A coupling is the size of eQVzz/h, for the isotope's tabulated quadrupole moment Q (Stone, IAEA, INDC(NDS)-0833, 2021). A site's number counts its element's sites in the structure's order.", "Spin–orbit coupling is left out, which can move the gradients at and beside Tl. In our tests it moved some heavy elements' by next to nothing, and Bi's in Bi₂Se₃ by over half.", "We haven't compared a gradient at Tl with measurement, so the known error doesn't cover it.", "Our tests had no ²H.", "The remaining notes are on the crystal's structure and ground state.", "Without spin–orbit coupling, the gap in r²SCAN of a halide of Tl or Pb is typically about 10% too narrow."], "caution": "Some of these results are doubtful; see the notes after them.", "values": {"sites": {"Tl": {"Vzz_1e21_V_per_m2": -5.15, "asymmetry": 0.96}, "As": {"Vzz_1e21_V_per_m2": 2.36, "asymmetry": 0.53, "Vzz_axis": "towards a neighbouring F", "isotope": "75As", "quadrupole_coupling_size_MHz": 17.7, "highest_NQR_line_MHz": 9.26}, "H": {"Vzz_1e21_V_per_m2": 3.63, "asymmetry": 0.0, "isotope": "2H", "quadrupole_coupling_size_MHz": 0.251, "highest_NQR_line_MHz": 0.188}, "F1": {"Vzz_1e21_V_per_m2": 18.7, "asymmetry": 0.23}, "F2": {"Vzz_1e21_V_per_m2": 21.5, "asymmetry": 0.03}, "F3": {"Vzz_1e21_V_per_m2": 19.7, "asymmetry": 0.02}}}, "structure": {"cell": {"a": 8.645, "b": 5.345, "c": 7.758, "beta": 102.53}, "sites": [["Tl", "2a", 0, 0, 0], ["As", "2c", 0, 0, 0.5], ["H", "4i", 0.2945, 0, 0.7612], ["F", "4i", 0.2077, 0, 0.5524], ["F", "4i", 0.3205, 0, 0.8867], ["F", "8j", 0.0003, 0.2276, 0.3405]], "relaxed_in": "r²SCAN", "starting_structure": "a calculated one from the Alexandria database"}, "ground_state": {"method": "r²SCAN", "program": "dft", "energy_above_hull_meV_per_atom": 28, "magnetic_order": "none"}, "notes_on_the_results": {"notes": ["By Löwdin's projections, As's p orbital along the axis of Vzz holds 0.56 electrons, and the two across it 0.56 each on average. These counts move charge from anions to cations, so they compare only between sites with like neighbours, and to about 0.03 electron. In our tests an imbalance of under 0.2 electron followed the gradient poorly.", "Where the asymmetry is near 1, Vzz's sign and axis say little."]}, "run_times": {"this_property": ["r²SCAN single point with electric field gradients (12 atoms, 240 k-points): 8 s on 4 vCPUs (AMD EPYC).", "r²SCAN single point (12 atoms, 240 k-points): 32 s on 4 vCPUs (Intel Xeon).", "Together these used 2.7 vCPU-minutes."]}}